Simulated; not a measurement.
{"formula": "Mo2FeB2", "space_group": "P4/mbm", "property": "Bader charges", "method": {"name": "r²SCAN, with Bader's analysis of the density", "program": "our DFT code", "known_error": "In our tests on over 100 crystals, our DFT code's and VASP's mean charges of an element differed by 0.01 e in the median, and by about 0.3 e at most, in perchlorates, where our DFT code's match a calculation with all the electrons."}, "notes": ["A Bader charge is not an oxidation state: in a salt it's usually smaller, and in an alloy it also counts how the atoms share the space.", "Our own script averages the atoms' charges, and gives any maximum of the density on a bond between two like atoms of a non-metal or metalloid to those atoms.", "Electrons between the atoms, as in an electride, count as an atom's unless the density has a maximum there.", "The remaining notes are on the crystal's structure and ground state.", "r²SCAN can give a metal moments that are too large, or that the real one lacks, and can choose the wrong order."], "caution": "The crystal's structure or ground state is in some doubt; see the notes after the results.", "values": {"mean_charges_e": {"Mo": 0.76, "Fe": 0.26, "B": -0.89}, "mean_basin_volumes_Å3": {"Mo": 12.5, "Fe": 10.2, "B": 8.7}}, "structure": {"cell": {"a": 5.797, "c": 3.13}, "sites": [["Mo", "4g", 0.1775, 0.6775, 0], ["Fe", "2b", 0, 0, 0.5], ["B", "4h", 0.3889, 0.8889, 0.5]], "relaxed_in": "r²SCAN", "starting_structure": "a calculated one from the Materials Project"}, "ground_state": {"method": "r²SCAN", "program": "our DFT code", "energy_above_hull_meV_per_atom": 0, "magnetic_order": "antiferromagnetic"}, "notes_on_the_results": {"notes": ["The remaining notes are on the crystal's structure and ground state.", "Learned potentials relaxed some other structures of this formula and put them higher, and DFT didn't calculate them, so one may still be lower."]}, "run_times": {"this_property": ["Our DFT code, r²SCAN single point with Bader charges (20 atoms, 400 k-points, spin-polarised): 15 s on 16 vCPUs (AMD EPYC)."]}}